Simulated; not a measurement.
{"formula": "RhPtZn4", "space_group": "C2/m", "property": "Bader charges", "method": {"name": "r²SCAN, with Bader's analysis of the density", "program": "our DFT code", "known_error": "In our tests on over 100 crystals, our DFT code's and VASP's mean charges of an element differed by 0.01 e in the median, and by about 0.3 e at most, in perchlorates, where our DFT code's match a calculation with all the electrons."}, "notes": ["A Bader charge is not an oxidation state: in a salt it's usually smaller, and in an alloy it also counts how the atoms share the space.", "Our own script averages the atoms' charges, and gives any maximum of the density on a bond between two like atoms of a non-metal or metalloid to those atoms.", "Electrons between the atoms, as in an electride, count as an atom's unless the density has a maximum there.", "The values leave out spin–orbit coupling."], "values": {"mean_charges_e": {"Rh": -0.62, "Pt": -0.99, "Zn": 0.4}, "mean_basin_volumes_Å3": {"Rh": 17.0, "Pt": 19.6, "Zn": 11.6}}, "structure": {"cell": {"a": 8.506, "b": 3.632, "c": 5.687, "beta": 109.37}, "sites": [["Rh", "2a", 0, 0, 0], ["Pt", "2c", 0, 0, 0.5], ["Zn", "4i", 0.3369, 0, 0.1636], ["Zn", "4i", 0.3365, 0, 0.6734]], "relaxed_in": "r²SCAN", "starting_structure": "a calculated one from the Alexandria database"}, "ground_state": {"method": "r²SCAN", "program": "our DFT code", "energy_above_hull_meV_per_atom": 44, "magnetic_order": "none"}, "run_times": {"this_property": ["Our DFT code, r²SCAN single point with Bader charges (6 atoms, 1,323 k-points): 14 s on 16 vCPUs (AMD EPYC)."]}}